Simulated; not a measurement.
{"material": "amorphous Mg₁O₀.₈₆N₀.₁ on monolayer WS₂", "family": "amorphous insulators on monolayer channels", "design": {"channel": "WS2", "host": "Mg", "guest": null, "share": 0.2, "nitrogen": 0.1}, "what": "one periodic stack of amorphous Mg₁O₀.₈₆N₀.₁ and monolayer WS₂, with two interfaces", "formula": "Mg76W12H8N8O68S24", "method": "A stack is periodic, with one perfect trigonal prismatic sheet of 12 formula units between the two faces of a film of the insulator. The film was melted and quenched alone by the learned potential PET-MAD, with every mass set to 25 u, and four hydrogens on each face, which extra anions balance (two H₂O in an oxide). Restraints kept it within 21 Å, the anions apart, and each hydrogen on an anion near its face. That potential, with D3's dispersion, laid the sheet on the film and set the stack's height. Then r²SCAN+rVV10 relaxed its atoms for up to about eight steps at Γ, and r²SCAN at one other k-point lined up the sheet and the film's middle by the potentials at their atoms. The insulator's edges are medians over 6 cells of the glass alone, which PET-MAD quenched and r²SCAN relaxed. They are from PBE0 with 1/ε∞ of exact exchange, in one snapshot of PET-MAD's zero-point and 300 K vibrations. The sheet is cut from the 2H crystal, as r²SCAN+rVV10 relaxes that. Its edges are the free sheet's in HSE06, each moved as spin–orbit coupling moves r²SCAN's. The code is our DFT code, but for the crystal, the spin–orbit shifts and the glass's ε∞, which are VASP's.", "check_against_measurements": {"summary": "This method failed its check, against 20 barriers for holes by photoemission on MoS₂ and WS₂ of one or more layers. A change of insulator was 1.31 eV off (root mean square), where 0.5 was allowed and predicting no change gives 1.28. The values were 1.0 eV off, and the worst, one each of TiO₂ and ZnO, 2.5 eV. Three changes of channel on silica were 0.95 eV off, against 0.57. Six conduction edges by internal photoemission were from 0.4 eV too low to 1.4 eV too high. These figures are from before hydrogen was tethered to the anions in the melt. The channel's gap, which the barrier for electrons subtracts, is unchecked, as are the density, the permittivity and the bonds.", "properties": {}}, "caveats": ["The barriers rest on the dipoles of the film's faces, which the potential and the assumed amount of hydrogen set, and the standard errors leave that out. The potential feels no long-range field, and nothing keeps a film unpolarised. So a stack's barriers are for the film's middle, between faces whose own can differ by 2 eV. An insulator that is grown on a sheet may meet it quite differently, and its screening of the sheet's gap isn't included.", "A stack has a gap if r²SCAN gives it over 0.3 eV at its one k-point. The others are averaged in, and the mean is unsound if they are the majority.", "By our own rule, a cell is partly crystallised if its cations' strongest Bragg peak is over half a perfect crystal's. Glassy ones have 0.15 to 0.4 of it, and some lie between.", "The hybrid's gaps of these glasses can miss those of real films by about 2 eV either way. Silica's is 9.9 eV against a measured 8.9 (Afanas'ev and Stesmans, 2000).", "The quick quench leaves defects in some films, such as molecules of water, or silicon with under four anions."], "this_stack": {"electron_barrier_ev": 2.304, "hole_barrier_ev": -0.211, "r2scan_gap_at_one_k_point_ev": 0.176}, "mean_of_all_stacks": {"electron_barrier_ev": 2.098, "hole_barrier_ev": -0.003, "percent_with_a_gap": 56.25}, "partly_crystallised": false, "strongest_bragg_peak_of_the_cations": 0.188, "closest_pair_across_without_hydrogen": {"atoms": "S–O", "angstrom": 2.8}, "hydrogens_on_no_anion": 0, "oxygens_with_two_or_more_hydrogens": 0, "quench_ps": 15.3, "structure_from_learned_potential": {"lattice_angstrom": [[10.97, 0.0, 0.0], [-5.485, 9.5, 0.0], [0.0, 0.0, 26.988]], "sites_fractional": [["W", 0.1804, 0.6579, 0.0512], ["S", 0.8477, 0.3251, 0.9926], ["S", 0.8463, 0.3236, 0.1069], ["W", 0.3476, 0.9923, 0.0513], ["S", 0.0148, 0.6584, 0.993], ["S", 0.014, 0.6583, 0.109], ["W", 0.1807, 0.1585, 0.0512], ["S", 0.8479, 0.8248, 0.9926], ["S", 0.8474, 0.8254, 0.1075], ["W", 0.3489, 0.4935, 0.051], ["S", 0.0156, 0.1588, 0.9925], ["S", 0.0136, 0.1589, 0.1085], ["W", 0.5153, 0.8249, 0.0509], ["S", 0.1816, 0.4928, 0.9929], ["S", 0.1817, 0.4917, 0.1083], ["W", 0.5152, 0.325, 0.0514], ["S", 0.1812, 0.9915, 0.9934], ["S", 0.1805, 0.9923, 0.109], ["W", 0.6804, 0.6578, 0.0507], ["S", 0.3484, 0.3263, 0.9942], ["S", 0.3481, 0.3258, 0.109], ["W", 0.8478, 0.9923, 0.0502], ["S", 0.5145, 0.6585, 0.9927], ["S", 0.5153, 0.6593, 0.1089], ["W", 0.6796, 0.1565, 0.0503], ["S", 0.3469, 0.8246, 0.9942], ["S", 0.348, 0.8253, 0.109], ["W", 0.8478, 0.4923, 0.0505], ["S", 0.5138, 0.158, 0.9931], ["S", 0.5144, 0.158, 0.1088], ["W", 0.0144, 0.8248, 0.0508], ["S", 0.6807, 0.491, 0.9929], ["S", 0.6825, 0.4922, 0.1088], ["W", 0.0151, 0.325, 0.0501], ["S", 0.6806, 0.9909, 0.9924], ["S", 0.6819, 0.9919, 0.1085], ["Mg", 0.7018, 0.3386, 0.3974], ["Mg", 0.329, 0.8333, 0.315], ["Mg", 0.9806, 0.386, 0.5933], ["Mg", 0.4694, 0.398, 0.3477], ["Mg", 0.5429, 0.7541, 0.7707], ["O", 0.7357, 0.5188, 0.7186], ["Mg", 0.3521, 0.0046, 0.8816], ["N", 0.0945, 0.6621, 0.7644], ["O", 0.5302, 0.175, 0.4223], ["O", 0.7299, 0.3077, 0.3279], ["Mg", 0.0597, 0.6179, 0.2383], ["Mg", 0.5487, 0.8653, 0.5387], ["O", 0.0064, 0.103, 0.3987], ["Mg", 0.3905, 0.3359, 0.629], ["Mg", 0.7758, 0.627, 0.4119], ["Mg", 0.0479, 0.8384, 0.791], ["O", 0.5288, 0.269, 0.6347], ["Mg", 0.289, 0.5652, 0.6445], ["Mg", 0.948, 0.7887, 0.5928], ["Mg", 0.5778, 0.9497, 0.8387], ["Mg", 0.184, 0.2975, 0.4314], ["Mg", 0.7197, 0.4438, 0.6506], ["Mg", 0.7309, 0.4851, 0.2211], ["Mg", 0.4217, 0.0024, 0.3868], ["Mg", 0.3287, 0.7039, 0.4357], ["O", 0.8418, 0.311, 0.4346], ["Mg", 0.2457, 0.9644, 0.532], ["O", 0.9083, 0.5643, 0.3863], ["O", 0.8906, 0.444, 0.5399], ["N", 0.897, 0.6397, 0.2649], ["N", 0.7041, 0.0523, 0.5006], ["O", 0.2061, 0.2179, 0.6673], ["Mg", 0.4801, 0.1143, 0.6816], ["Mg", 0.6183, 0.611, 0.7112], ["Mg", 0.7383, 0.493, 0.5405], ["Mg", 0.0591, 0.2341, 0.3433], ["Mg", 0.9806, 0.4937, 0.7056], ["O", 0.4413, 0.2885, 0.2857], ["O", 0.6027, 0.0578, 0.6481], ["O", 0.9069, 0.3638, 0.7667], ["Mg", 0.8588, 0.8127, 0.487], ["Mg", 0.5456, 0.5724, 0.461], ["O", 0.1987, 0.3323, 0.2829], ["O", 0.3639, 0.3757, 0.4722], ["Mg", 0.5554, 0.8608, 0.6607], ["Mg", 0.8349, 0.9305, 0.8318], ["O", 0.5197, 0.5584, 0.7757], ["O", 0.1379, 0.4068, 0.3871], ["Mg", 0.0361, 0.2498, 0.6698], ["O", 0.0046, 0.4406, 0.205], ["Mg", 0.1331, 0.0195, 0.3913], ["O", 0.4247, 0.8423, 0.7751], ["O", 0.2569, 0.1413, 0.5623], ["O", 0.5939, 0.4482, 0.4032], ["Mg", 0.7189, 0.1195, 0.3323], ["O", 0.3967, 0.2494, 0.7925], ["O", 0.9002, 0.1732, 0.2964], ["Mg", 0.3717, 0.4146, 0.8169], ["Mg", 0.4105, 0.0671, 0.7796], ["Mg", 0.6587, 0.6297, 0.8331], ["Mg", 0.2722, 0.7722, 0.5937], ["O", 0.6964, 0.4056, 0.8195], ["Mg", 0.5849, 0.6187, 0.6052], ["O", 0.6606, 0.7459, 0.4156], ["O", 0.7627, 0.6023, 0.6027], ["O", 0.7808, 0.0843, 0.8175], ["O", 0.437, 0.9014, 0.4428], ["O", 0.5021, 0.0235, 0.3172], ["O", 0.9496, 0.8297, 0.4194], ["O", 0.5998, 0.1926, 0.74], ["Mg", 0.0727, 0.7448, 0.4101], ["Mg", 0.4096, 0.2503, 0.4309], ["N", 0.4468, 0.5194, 0.6669], ["O", 0.2346, 0.9419, 0.8217], ["Mg", 0.2895, 0.391, 0.7183], ["O", 0.1335, 0.6416, 0.4548], ["Mg", 0.3251, 0.5113, 0.5326], ["O", 0.4542, 0.4573, 0.5662], ["N", 0.1787, 0.333, 0.7882], ["O", 0.6041, 0.5555, 0.2242], ["Mg", 0.0797, 0.6054, 0.5259], ["O", 0.07, 0.0114, 0.3087], ["Mg", 0.9528, 0.2039, 0.7795], ["O", 0.6338, 0.7992, 0.8366], ["Mg", 0.1495, 0.0304, 0.6969], ["N", 0.1983, 0.5589, 0.5755], ["Mg", 0.8597, 0.5547, 0.7847], ["N", 0.9435, 0.9448, 0.5443], ["O", 0.8539, 0.7282, 0.8121], ["Mg", 0.563, 0.2102, 0.2844], ["Mg", 0.8971, 0.9997, 0.279], ["Mg", 0.8709, 0.944, 0.7137], ["O", 0.206, 0.8821, 0.3604], ["Mg", 0.2466, 0.1832, 0.3009], ["O", 0.0371, 0.994, 0.7576], ["Mg", 0.4279, 0.4489, 0.2562], ["O", 0.624, 0.8165, 0.5982], ["O", 0.2166, 0.8169, 0.2538], ["Mg", 0.0588, 0.8309, 0.2964], ["Mg", 0.6129, 0.896, 0.4408], ["Mg", 0.8252, 0.9574, 0.6071], ["O", 0.1414, 0.451, 0.6956], ["O", 0.372, 0.831, 0.8789], ["O", 0.4546, 0.6832, 0.4905], ["Mg", 0.2556, 0.7732, 0.8171], ["O", 0.5333, 0.1089, 0.8434], ["Mg", 0.8964, 0.1134, 0.5326], ["Mg", 0.0344, 0.3471, 0.26], ["Mg", 0.5239, 0.2904, 0.8573], ["O", 0.3471, 0.1742, 0.8948], ["O", 0.851, 0.8973, 0.2194], ["Mg", 0.8933, 0.4998, 0.3177], ["O", 0.2433, 0.057, 0.4641], ["Mg", 0.1813, 0.1359, 0.8081], ["Mg", 0.2571, 0.5245, 0.3312], ["O", 0.4499, 0.5467, 0.3191], ["O", 0.8844, 0.1271, 0.7126], ["Mg", 0.564, 0.7311, 0.3477], ["O", 0.4179, 0.9536, 0.5527], ["O", 0.347, 0.7653, 0.6591], ["O", 0.9728, 0.9303, 0.6502], ["Mg", 0.584, 0.3637, 0.7577], ["Mg", 0.2785, 0.8024, 0.7199], ["O", 0.8595, 0.3806, 0.6531], ["Mg", 0.7734, 0.277, 0.5012], ["O", 0.0455, 0.226, 0.4858], ["O", 0.5085, 0.4708, 0.8739], ["O", 0.088, 0.5262, 0.2979], ["Mg", 0.7223, 0.2344, 0.8037], ["Mg", 0.5186, 0.0685, 0.4833], ["Mg", 0.0948, 0.1051, 0.6031], ["Mg", 0.1179, 0.4771, 0.7735], ["Mg", 0.0138, 0.4708, 0.4155], ["O", 0.0257, 0.0427, 0.8571], ["O", 0.59, 0.2642, 0.5267], ["O", 0.3004, 0.9926, 0.7121], ["O", 0.7294, 0.0156, 0.3881], ["Mg", 0.8369, 0.9114, 0.3807], ["O", 0.6676, 0.8132, 0.7112], ["Mg", 0.5606, 0.1394, 0.588], ["O", 0.3736, 0.7207, 0.3604], ["O", 0.2858, 0.2321, 0.375], ["O", 0.1121, 0.783, 0.5635], ["O", 0.7355, 0.6103, 0.4872], ["N", 0.9558, 0.1833, 0.6018], ["Mg", 0.7539, 0.7183, 0.2568], ["Mg", 0.7561, 0.1954, 0.6927], ["Mg", 0.8737, 0.1514, 0.4351], ["Mg", 0.1168, 0.099, 0.5037], ["Mg", 0.4217, 0.2952, 0.5301], ["O", 0.6571, 0.2822, 0.2199], ["O", 0.7534, 0.8294, 0.315], ["H", 0.8798, 0.9067, 0.1857], ["H", 0.7095, 0.2461, 0.2033], ["H", 0.9755, 0.4068, 0.172], ["H", 0.2652, 0.8832, 0.2278], ["H", 0.4861, 0.4824, 0.9074], ["H", 0.3226, 0.2043, 0.9245], ["H", 0.3682, 0.779, 0.908], ["H", 0.0412, 0.0766, 0.8906]]}, "structure_after_r2scan": {"lattice_angstrom": [[10.97, 0.0, 0.0], [-5.485, 9.5, 0.0], [0.0, 0.0, 26.988]], "sites_fractional": [["W", 0.1786, 0.6241, 0.0533], ["S", 0.8458, 0.2909, 0.9944], ["S", 0.8439, 0.2896, 0.1094], ["W", 0.3459, 0.9588, 0.053], ["S", 0.0133, 0.6247, 0.9942], ["S", 0.012, 0.6264, 0.1106], ["W", 0.1796, 0.1256, 0.053], ["S", 0.8453, 0.7912, 0.994], ["S", 0.8461, 0.7907, 0.1099], ["W", 0.3468, 0.4599, 0.054], ["S", 0.0134, 0.1254, 0.9945], ["S", 0.0121, 0.1248, 0.1108], ["W", 0.5136, 0.7915, 0.0532], ["S", 0.1807, 0.4589, 0.9949], ["S", 0.1793, 0.458, 0.1114], ["W", 0.5126, 0.2912, 0.0533], ["S", 0.1799, 0.9592, 0.9945], ["S", 0.1784, 0.9577, 0.1109], ["W", 0.6787, 0.6246, 0.0527], ["S", 0.3467, 0.2949, 0.9963], ["S", 0.3462, 0.2917, 0.1119], ["W", 0.8457, 0.9582, 0.0524], ["S", 0.5119, 0.6248, 0.9949], ["S", 0.5147, 0.6263, 0.1119], ["W", 0.6777, 0.123, 0.0524], ["S", 0.3457, 0.7906, 0.996], ["S", 0.346, 0.7916, 0.1113], ["W", 0.8459, 0.4587, 0.0522], ["S", 0.5125, 0.1249, 0.9948], ["S", 0.5123, 0.1239, 0.1112], ["W", 0.0127, 0.7916, 0.052], ["S", 0.6781, 0.4573, 0.9945], ["S", 0.6804, 0.4593, 0.1109], ["W", 0.0134, 0.2917, 0.0526], ["S", 0.6784, 0.9572, 0.9942], ["S", 0.6801, 0.9583, 0.1111], ["Mg", 0.7007, 0.3457, 0.3961], ["Mg", 0.3242, 0.8397, 0.3137], ["Mg", 0.9798, 0.3933, 0.5928], ["Mg", 0.4688, 0.4084, 0.3459], ["Mg", 0.5475, 0.7574, 0.7713], ["O", 0.7424, 0.5275, 0.7196], ["Mg", 0.3622, 0.0075, 0.8816], ["N", 0.1004, 0.674, 0.7645], ["O", 0.5294, 0.1815, 0.4209], ["O", 0.7288, 0.3141, 0.326], ["Mg", 0.0543, 0.6239, 0.237], ["Mg", 0.5494, 0.8737, 0.5383], ["O", 0.0048, 0.1076, 0.3967], ["Mg", 0.3917, 0.3439, 0.6288], ["Mg", 0.7734, 0.6338, 0.4102], ["Mg", 0.056, 0.8425, 0.7897], ["O", 0.5306, 0.278, 0.6351], ["Mg", 0.2881, 0.573, 0.6445], ["Mg", 0.9477, 0.7964, 0.5919], ["Mg", 0.5886, 0.9581, 0.8379], ["Mg", 0.1832, 0.3055, 0.4303], ["Mg", 0.7224, 0.452, 0.6508], ["Mg", 0.7183, 0.4853, 0.2241], ["Mg", 0.4235, 0.0081, 0.3858], ["Mg", 0.3269, 0.7107, 0.4357], ["O", 0.8405, 0.3176, 0.4333], ["Mg", 0.2443, 0.9713, 0.5312], ["O", 0.9069, 0.5707, 0.385], ["O", 0.8882, 0.4508, 0.5398], ["N", 0.8896, 0.6448, 0.2631], ["N", 0.7035, 0.0603, 0.4999], ["O", 0.2055, 0.2246, 0.668], ["Mg", 0.4815, 0.1254, 0.6827], ["Mg", 0.6222, 0.6178, 0.71], ["Mg", 0.7357, 0.5, 0.5402], ["Mg", 0.0616, 0.2384, 0.3416], ["Mg", 0.9797, 0.5026, 0.7064], ["O", 0.4451, 0.3008, 0.2828], ["O", 0.5999, 0.0642, 0.649], ["O", 0.9105, 0.3787, 0.7701], ["Mg", 0.86, 0.8198, 0.486], ["Mg", 0.5448, 0.58, 0.4597], ["O", 0.2013, 0.341, 0.2799], ["O", 0.3633, 0.3833, 0.4708], ["Mg", 0.5548, 0.8672, 0.6608], ["Mg", 0.8487, 0.9338, 0.8307], ["O", 0.5303, 0.5619, 0.7763], ["O", 0.1364, 0.4127, 0.3848], ["Mg", 0.0353, 0.2587, 0.6694], ["O", 0.0062, 0.4477, 0.2031], ["Mg", 0.1336, 0.0267, 0.3926], ["O", 0.4308, 0.8485, 0.7754], ["O", 0.2562, 0.1483, 0.5619], ["O", 0.5922, 0.4546, 0.4015], ["Mg", 0.7195, 0.1263, 0.331], ["O", 0.3968, 0.2549, 0.7975], ["O", 0.9011, 0.182, 0.2944], ["Mg", 0.3754, 0.4237, 0.8165], ["Mg", 0.4138, 0.0781, 0.7812], ["Mg", 0.6666, 0.6329, 0.8343], ["Mg", 0.2727, 0.7794, 0.5929], ["O", 0.6974, 0.4178, 0.8226], ["Mg", 0.584, 0.6261, 0.605], ["O", 0.6587, 0.7514, 0.4133], ["O", 0.7621, 0.6102, 0.6031], ["O", 0.7897, 0.0955, 0.8199], ["O", 0.4354, 0.9077, 0.4423], ["O", 0.4994, 0.0288, 0.3154], ["O", 0.9483, 0.836, 0.4181], ["O", 0.6008, 0.2044, 0.7416], ["Mg", 0.0706, 0.7507, 0.4093], ["Mg", 0.41, 0.2589, 0.429], ["N", 0.4465, 0.5275, 0.6673], ["O", 0.2393, 0.9484, 0.8237], ["Mg", 0.2881, 0.3984, 0.7169], ["O", 0.1312, 0.647, 0.4539], ["Mg", 0.3263, 0.5202, 0.532], ["O", 0.4547, 0.4647, 0.5656], ["N", 0.1808, 0.3416, 0.7884], ["O", 0.5971, 0.5631, 0.219], ["Mg", 0.0781, 0.611, 0.5253], ["O", 0.0699, 0.0205, 0.3031], ["Mg", 0.9538, 0.2169, 0.7799], ["O", 0.6438, 0.8065, 0.8364], ["Mg", 0.1493, 0.0366, 0.6967], ["N", 0.1977, 0.5649, 0.5752], ["Mg", 0.8669, 0.5601, 0.7873], ["N", 0.9428, 0.9517, 0.5437], ["O", 0.8656, 0.7389, 0.8159], ["Mg", 0.5605, 0.2147, 0.2836], ["Mg", 0.8958, 0.008, 0.276], ["Mg", 0.8716, 0.9536, 0.7131], ["O", 0.2019, 0.8889, 0.359], ["Mg", 0.2487, 0.1901, 0.2983], ["O", 0.0359, 0.9971, 0.7583], ["Mg", 0.4229, 0.458, 0.2543], ["O", 0.6225, 0.8235, 0.5983], ["O", 0.2107, 0.8215, 0.2524], ["Mg", 0.0549, 0.8372, 0.2964], ["Mg", 0.612, 0.9021, 0.4405], ["Mg", 0.8242, 0.9632, 0.6061], ["O", 0.141, 0.4587, 0.6963], ["O", 0.3803, 0.8359, 0.8796], ["O", 0.4557, 0.6915, 0.4897], ["Mg", 0.2625, 0.7811, 0.8174], ["O", 0.5405, 0.1164, 0.8443], ["Mg", 0.8952, 0.1209, 0.5319], ["Mg", 0.0364, 0.3566, 0.2595], ["Mg", 0.525, 0.2963, 0.8603], ["O", 0.3725, 0.1738, 0.9083], ["O", 0.8425, 0.9068, 0.2148], ["Mg", 0.8916, 0.5063, 0.3168], ["O", 0.2408, 0.0654, 0.463], ["Mg", 0.1785, 0.1464, 0.805], ["Mg", 0.2565, 0.5339, 0.33], ["O", 0.4509, 0.5579, 0.3167], ["O", 0.8865, 0.1378, 0.7137], ["Mg", 0.5623, 0.7421, 0.3464], ["O", 0.4172, 0.9612, 0.5526], ["O", 0.3463, 0.7729, 0.6589], ["O", 0.9738, 0.9375, 0.6504], ["Mg", 0.5866, 0.3776, 0.7602], ["Mg", 0.2828, 0.812, 0.7201], ["O", 0.8607, 0.3869, 0.6539], ["Mg", 0.7723, 0.2846, 0.5001], ["O", 0.0436, 0.2313, 0.4843], ["O", 0.5055, 0.475, 0.8753], ["O", 0.0876, 0.5355, 0.296], ["Mg", 0.7249, 0.2449, 0.8053], ["Mg", 0.5176, 0.0756, 0.4825], ["Mg", 0.0943, 0.1125, 0.6031], ["Mg", 0.1234, 0.489, 0.773], ["Mg", 0.0127, 0.4767, 0.4141], ["O", 0.0368, 0.0663, 0.8602], ["O", 0.5878, 0.2709, 0.5261], ["O", 0.3023, 0.0026, 0.7143], ["O", 0.7261, 0.0211, 0.3868], ["Mg", 0.8348, 0.9179, 0.379], ["O", 0.6696, 0.8198, 0.7114], ["Mg", 0.5591, 0.1459, 0.5878], ["O", 0.3697, 0.7286, 0.3595], ["O", 0.2848, 0.2393, 0.3725], ["O", 0.1115, 0.7895, 0.5629], ["O", 0.735, 0.6176, 0.4862], ["N", 0.9532, 0.1897, 0.6019], ["Mg", 0.7481, 0.7268, 0.2536], ["Mg", 0.7555, 0.2012, 0.6917], ["Mg", 0.8722, 0.1573, 0.4339], ["Mg", 0.1162, 0.1069, 0.5035], ["Mg", 0.4199, 0.3024, 0.5289], ["O", 0.6573, 0.2855, 0.2182], ["O", 0.7505, 0.8396, 0.312], ["H", 0.9045, 0.9173, 0.1882], ["H", 0.7304, 0.2638, 0.2115], ["H", 0.957, 0.4051, 0.173], ["H", 0.2601, 0.8924, 0.2276], ["H", 0.4822, 0.4895, 0.9083], ["H", 0.2854, 0.1748, 0.9095], ["H", 0.3787, 0.7776, 0.9063], ["H", 0.0295, 0.1352, 0.88]]}, "definitions": "The barrier for holes is the channel's valence edge less the insulator's, and that for electrons is the insulator's conduction edge less the channel's. By our own rule, the glass's valence edge passes over one filled level for every 20 anions, which in oxides usually puts it 0.2 to 0.7 eV under the highest, and with nitrogen can put it further. Its conduction edge passes over up to as many empty levels that are spread over fewer than ten atoms.", "run_times": ["r²SCAN and HSE06 on the channel in our DFT code, 2 runs (3 to 12 atoms): 22 to 28 s each on 16 vCPUs (AMD EPYC, Intel Xeon).", "melt, quench and vibrations of the glass with PET-MAD, 6 runs (133 atoms): 2,557 to 3,021 s each on 4 vCPUs (AMD EPYC).", "r²SCAN relaxation of the glass in our DFT code, 6 runs (133 atoms): 213 to 528 s each on 16 vCPUs (AMD EPYC).", "levels of the glass in our DFT code, once with HSE06 and twice with dielectric-dependent PBE0, 6 runs (133 atoms): 305 to 602 s each on 16 vCPUs (AMD EPYC).", "melt and quench of the film with PET-MAD, 16 runs (160 atoms): 2,472 to 3,070 s each on 4 vCPUs (AMD EPYC).", "relaxation of the sheet on the film with PET-MAD and D3, 16 runs (196 atoms): 416 to 879 s each on 4 vCPUs (AMD EPYC).", "r²SCAN+rVV10 relaxation of the stack in our DFT code, 16 runs (196 atoms): 78 to 167 s each on 16 vCPUs (AMD EPYC, Intel Xeon)."]}